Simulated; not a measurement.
{"formula": "AgGaS2", "space_group": "I-42d", "property": "relaxed structure and ground state", "method": {"name": "revPBE", "program": "dft", "in_general": "The crystal is relaxed with density functional theory in a plane-wave PAW code, using revPBE, a GGA functional, with spin. DFT starts from a learned potential's guess (PET-MAD or PET-OMat) where that lies near the starting structure, and from the starting structure too where the guess goes far. A few collinear magnetic orders are tried wherever a moment survives, and the relaxation keeps the starting symmetry unless such an order lowers it. All this is at 0 K, for perfectly ordered crystals, without zero-point energy, spin–orbit coupling, a Hubbard U or long-range dispersion forces."}, "structure": {"cell": {"a": 5.844, "c": 10.689}, "sites": [["Ag", "4a", 0, 0, 0], ["Ga", "4b", 0, 0, 0.5], ["S", "8d", 0.2888, 0.25, 0.125]], "relaxed_in": "revPBE", "starting_structure": "a measured one from the Crystallography Open Database", "before_relaxation": {"space_group": "I-42d", "cell": {"a": 5.743, "c": 10.26}, "sites": [["Ag", "4a", 0, 0, 0], ["Ga", "4b", 0, 0, 0.5], ["S", "8d", 0.28, 0.25, 0.125]]}}, "values": {"volume_Å3_per_atom": 22.82, "density_g_per_cm3": 4.4, "formation_energy_eV_per_atom": -0.484, "band_gap_eV": 0.96, "least_direct_gap_eV": 0.96, "magnetic_order": "none"}, "measured": ["Measured at an unlisted temperature: a = 5.743 Å and c = 10.260 Å (Hahn et al., Zeitschrift für anorganische und allgemeine Chemie, 1953; COD 1509348). The relaxed volume is 7.9% larger. In the measured cell, the relaxed fractional coordinates put every atom within 0.06 Å of its measured place."], "notes_on_the_results": {"notes": ["Relaxed AgGaS₂: space group I-42d, 8 atoms in the primitive cell, 22.82 Å³ per atom, 4.40 g/cm³", "Neighbours: Ag has 4 S at 2.60 Å [AgS₄ tetrahedron, angles 105 to 118°]. Ga has 4 S at 2.33 Å [GaS₄ tetrahedron]. S has 2 Ga at 2.33 Å (116° apart) and 2 Ag at 2.60 Å. The shortest Ag–Ag distance is 3.96 Å, Ag–Ga 3.96 Å and Ga–Ga 3.96 Å.", "Formation energy: −0.484 eV per atom, from fcc Ag (space group Fm-3m), α-Ga (space group Cmce) and orthorhombic S₈ (space group Fddd).", "Magnetism: no moments survive from a start with parallel spins.", "Band gap (revPBE): 0.96 eV, direct, at Γ."]}, "run_times": {"this_calculation": ["revPBE single point, 3 runs (8 atoms): from 8 s (256 k-points) to 35 s (75 k-points, spin-polarised) on 4 vCPUs (Intel Xeon), summing to 56 s.", "revPBE relaxation, 2 runs (8 atoms): 42 s (5×5×5 k-mesh, 2 steps) and 46 s (75 k-points, 6 steps) on 4 vCPUs (Intel Xeon).", "revPBE single point with band energies, 2 runs (8 atoms, 147 k-points): 12 s (bands at 3 k-points) and 20 s (bands at 70 k-points) on 4 vCPUs (Intel Xeon).", "Together these used 12 vCPU-minutes."]}}